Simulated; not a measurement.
{"formula": "Rb2K(CO3)2", "space_group": "C2/m", "property": "plasma frequency and Fermi velocity", "method": {"name": "r²SCAN", "program": "The DFT code and BoltzTraP2 26.3.1", "known_error": "In our tests on 28 metals, its plasma frequencies missed the measured ones by 13% in the median and were mostly too high, most of all in the magnets Fe and FeSn, at 1.7 and 2.6 times the measured."}, "notes": ["BoltzTraP2 interpolated the bands from 826 irreducible k-points. The sums over the Fermi surface are at 300 K, without spin–orbit coupling. The plasma frequency is Drude's, unscreened. All electrons are taken to have one mean free path λ, which isn't calculated. Correlations that make electrons heavier are left out.", "These are the figures of the magnetic order that is given, and can change much with that order.", "The remaining notes are on the crystal's structure and ground state.", "r²SCAN can give a metal moments that are too large, or that the real one lacks, and can choose the wrong order."], "caution": "Some of these results are doubtful; see the notes after them.", "values": {"plasma_frequency_eV": 0.52, "rms_fermi_velocity_1e5_m_per_s": 0.43, "resistivity_times_mean_free_path_1e-16_ohm_m2": 83.6, "lowest_plasma_frequency_eV": 0.15, "highest_plasma_frequency_eV": 0.72, "resistivity_times_mean_free_path_along_best_axis_1e-16_ohm_m2": 44.7, "resistivity_times_mean_free_path_along_worst_axis_1e-16_ohm_m2": 552, "spin_polarisation_of_current_percent": -100}, "structure": {"cell": {"a": 10.386, "b": 5.725, "c": 7.289, "beta": 121.59}, "sites": [["Rb", "4i", 0.2032, 0, 0.6797], ["K", "2a", 0, 0, 0], ["C", "4i", 0.4474, 0, 0.252], ["O", "4i", 0.3053, 0, 0.1769], ["O", "8j", 0.0188, 0.3064, 0.288]], "relaxed_in": "r²SCAN", "starting_structure": "a calculated one from the Alexandria database"}, "ground_state": {"method": "r²SCAN", "program": "dft", "energy_above_hull_meV_per_atom": 21, "magnetic_order": "ferromagnetic", "kind_of_order_is_decided_in_this_method": false}, "notes_on_the_results": {"notes": ["The plasma frequency is 0.72 eV along b, 0.52 along a and 0.15 normal to the ab plane, with a root mean square of 0.52.", "The resistivity times λ is 44.7 × 10⁻¹⁶ Ω m² along b, 85.3 along a and 552 normal to the ab plane, with a harmonic mean of 83.6.", "The mean plasma frequency is 0.00 eV for the majority spin and 0.52 eV for the minority spin, which add in squares. In these sums the two spins have 0.00 and 0.96 states per eV and atom. With one relaxation time, the current's spin polarisation is 100%, in favour of the minority spin.", "A plasma frequency under 0.2 eV may be mostly the k-mesh's noise.", "The remaining notes are on the crystal's structure and ground state.", "The magnetic order is undecided, since a rougher run with opposed spins, which are slight within the atomic spheres, ended near or below parallel spins and wasn't followed up.", "The ground state's Fermi level lies about 0.1 eV above a gap of about 0.6 eV, with 1 electron between them for every 11 atoms, and about 0.1 eV below a gap of about 4.8 eV, with 1 hole between them for every 11 atoms. The crystal's carriers and moments are those of holes in its anions' p bands. A functional without exact exchange spreads such holes too far, and so can a hybrid on the same symmetric structure. A real crystal would probably trap them, on single anions or in bonds between two, and not be a magnetic metal."]}, "run_times": {"this_property": ["r²SCAN single point with band energies, 5 runs (11 atoms, 480 k-points, spin-polarised): from 18 s (bands at 320 k-points) to 44 s (bands at 826 k-points) on 16 vCPUs, summing to 2.6 min.", "BoltzTraP2, band interpolation and Boltzmann transport, 3 runs (11 atoms, 2 bands): from 2 s (116 irreducible k-points) to 4 s (826 irreducible k-points) on 4 vCPUs (Intel Xeon), summing to 8 s.", "Together these used 43 vCPU-minutes."]}}